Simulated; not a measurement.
{"formula": "Ag4AuZn5", "space_group": "P4/mmm", "property": "Mössbauer parameters", "of": {"nucleus": "197Au"}, "method": {"name": "r²SCAN", "program": "dft", "known_error": "Those of linear gold(I) were 11 to 38% too small, and those of square-planar gold(III) up to 1.9 mm/s off, most of all where the measured one is near zero."}, "notes": ["Spin–orbit coupling is left out, which can move the gradients at and beside Au. In our tests it moved some heavy elements' by next to nothing, and Bi's in Bi₂Se₃ by over half."], "values": {"sites": {"Au": {"isomer_shift_mm_per_s": null, "quadrupole_splitting_mm_per_s": -0.25, "Vzz_1e21_V_per_m2": -2.34, "asymmetry": 0, "Vzz_axis": "along c"}}}, "structure": {"cell": {"a": 3.172, "c": 15.42}, "sites": [["Ag", "2g", 0, 0, 0.2008], ["Ag", "2g", 0, 0, 0.4001], ["Au", "1a", 0, 0, 0], ["Zn", "1d", 0.5, 0.5, 0.5], ["Zn", "2h", 0.5, 0.5, 0.0987], ["Zn", "2h", 0.5, 0.5, 0.3006]], "relaxed_in": "r²SCAN", "starting_structure": "a calculated one from the Alexandria database"}, "ground_state": {"method": "r²SCAN", "program": "dft", "energy_above_hull_meV_per_atom": 24, "magnetic_order": "none"}, "notes_on_the_results": {"notes": ["The parameters are for atoms at rest. Velocities are for the γ ray of 77.3 keV. The splitting has the sign of eQVzz, for the ground level's tabulated quadrupole moment Q of +547 mb (Stone, IAEA, INDC(NDS)-0833, 2021).", "At Au the isomer shift comes out as +2.25 mm/s.", "At Au, a coarser mesh of k-points changes the quadrupole splitting by 0.04 mm/s.", "By Löwdin's projections in the DFT code, Au's d orbitals hold 9.79 electrons, and dxy + dx²−y² − (dxz + dyz)/2 − dz² is 0.00, with z along the axis of Vzz. These counts move charge from anions to cations, so they compare only between sites with like neighbours, and to about 0.03 electron. A positive imbalance makes Vzz more positive, but uneven p orbitals, which aren't counted, often outweigh it.", "The isomer shift is against a source in Pt, from the density at the nucleus by a straight line that is fitted to the measured shifts of 12 sites. It misses those by nearly a fifth of their range, so the shift isn't given as a value."]}, "run_times": {"this_property": ["r²SCAN single point with electric field gradients (10 atoms, 2,592 k-points): 65 s on 4 vCPUs (Intel Xeon).", "r²SCAN single point with electric field gradients on a coarser k-mesh as a check (10 atoms, 1,176 k-points): 44 s on 4 vCPUs (Intel Xeon).", "r²SCAN single point (10 atoms, 576 k-points): 27 s on 4 vCPUs (AMD EPYC).", "Together these used 9.1 vCPU-minutes."]}}